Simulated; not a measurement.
{"formula": "Sr3AuSi2", "space_group": "Pnma", "property": "electric field gradients and quadrupole couplings", "method": {"name": "r²SCAN", "program": "dft", "known_error": "These runs use's own PAW data, which differ from the ground state's."}, "notes": ["The gradients are for atoms at rest. Vzz is the tensor's principal value of largest size. A coupling is the size of eQVzz/h, for the isotope's tabulated quadrupole moment Q (Stone, IAEA, INDC(NDS)-0833, 2021). A site's number counts its element's sites in the structure's order.", "Spin–orbit coupling is left out, which can move the gradients at and beside Au. In our tests it moved some heavy elements' by next to nothing, and Bi's in Bi₂Se₃ by over half."], "caution": "Some of these results are doubtful; see the notes after them.", "structure": {"cell": {"a": 12.526, "b": 4.419, "c": 12.852}, "sites": [["Sr", "4c", 0.0614, 0.25, 0.1224], ["Sr", "4c", 0.2002, 0.25, 0.8046], ["Sr", "4c", 0.3826, 0.25, 0.0548], ["Au", "4c", 0.1303, 0.25, 0.3674], ["Si", "4c", 0.2993, 0.25, 0.4828], ["Si", "4c", 0.4645, 0.25, 0.8138]], "relaxed_in": "r²SCAN", "starting_structure": "a guess, made by putting other elements into a known structure and scaling its cell"}, "values": {"sites": {"Sr1": {"Vzz_1e21_V_per_m2": 3.88, "asymmetry": 0.97, "isotope": "87Sr", "quadrupole_coupling_size_MHz": 28.6, "highest_NQR_line_MHz": 4.39}, "Sr2": {"Vzz_1e21_V_per_m2": -6.48, "asymmetry": 0.48, "isotope": "87Sr", "quadrupole_coupling_size_MHz": 47.8, "highest_NQR_line_MHz": 7.82}, "Sr3": {"Vzz_1e21_V_per_m2": 7.66, "asymmetry": 0.28, "isotope": "87Sr", "quadrupole_coupling_size_MHz": 56.5, "highest_NQR_line_MHz": 9.36}, "Au": {"Vzz_1e21_V_per_m2": 48.0, "asymmetry": 0.04, "Vzz_axis": "at 88° to its shortest bond (to Si)", "isotope": "197Au", "quadrupole_coupling_size_MHz": 635, "highest_NQR_line_MHz": 317}, "Si1": {"Vzz_1e21_V_per_m2": -1.26, "asymmetry": 0.21}, "Si2": {"Vzz_1e21_V_per_m2": 2.46, "asymmetry": 0.83}}}, "ground_state": {"method": "r²SCAN", "program": "dft", "energy_above_hull_meV_per_atom": 98, "magnetic_order": "none"}, "notes_on_the_results": {"notes": ["Among the atoms of Au, Vzz lies along 2 different directions.", "By Löwdin's projections in the DFT code, Au's d orbitals hold 9.57 electrons, and dxy + dx²−y² − (dxz + dyz)/2 − dz² is −0.07, with z along the axis of Vzz. These counts move charge from anions to cations, so they compare only between sites with like neighbours, and to about 0.03 electron. A positive imbalance makes Vzz more positive, but uneven p orbitals, which aren't counted, often outweigh it.", "The gradient at Au is less sure than the known error says. Those of linear gold(I) were 11 to 38% too small, and those of square-planar gold(III) up to 1.9 mm/s off, most of all where the measured one is near zero.", "At Sr1, Sr2, Sr3, Si1 and Si2, a coarser mesh of k-points may change the gradient by up to a quarter, or by 0.04 × 10²¹ V/m² where it is small.", "Where the asymmetry is near 1, Vzz's sign and axis say little."]}, "run_times": {"this_property": ["r²SCAN single point with electric field gradients (24 atoms, 264 k-points): 5.2 min on 4 vCPUs (Intel Xeon).", "r²SCAN single point with electric field gradients on a coarser k-mesh as a check (24 atoms, 126 k-points): 1.7 min on 4 vCPUs (Intel Xeon).", "r²SCAN single point (24 atoms, 126 k-points): 22 s on 16 vCPUs (AMD EPYC).", "Together these used 34 vCPU-minutes."]}}